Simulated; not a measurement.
{"material": "amorphous Y₂O₃", "defect": "Be in place of Y", "method": "These results are calculated by density functional theory, in the hybrid HSE06 unless a key names another functional. The film is modelled by 6 periodic cells, with no surface, which were chosen from 12 for a low energy and a wide gap. First the learned potential PET-MAD-S 1.6 quenched them from the melt at about 600 K/ps, with springs to keep hot anions from pairing. r²SCAN then aged each by keeping whichever of over 100 local disturbances lowered it, and r²SCAN+rVV10 relaxed it to zero stress. Plain r²SCAN then relaxed its atoms once more. Each site is a random Y atom of a cell. The film only relaxes about the defect, and isn't melted or annealed with it, so an impurity that was there during growth may be bonded otherwise. Our plane-wave PAW DFT code relaxed each charge at fixed volume and spin, first in r²SCAN (500 eV) from distorted starts and from the neighbouring charges' structures, and then in HSE06 (450 eV) from the best of those, at the k-point (¼, ¼, ¼), with Γ too for the band edges. Spin–orbit coupling and zero-point motion are left out. Charged cells have Kumagai and Oba's correction, and vertical levels that of Gake et al., both in our own code, with the film's dielectric constants from perturbation theory in r²SCAN, at Γ in one to three of its cells.", "known_error": "In our tests, mostly on vacancies, H and main-group guests in oxides and nitrides, a site's thermodynamic level in HSE06 moved by 0.05 eV in VASP at the same structures (root mean square), by 0.2 in a cell four times as large, and by 0.2 with 60% more starts, which moved a mean of six sites by 0.1. Most hardly moved, and a few by 1 eV or more. Those starts moved HSE06's vertical levels by 0.4 eV, and formation energies in both HSE06 and r²SCAN by 0.2, apart from two sites in Si₃N₄. Where we compared them, HSE06's gaps of such cells lay from about 1.5 eV under measured ones (SiO₂ and AlN) to about 1 over (Nb₂O₅), so whether a level near an edge is in a real film's gap isn't settled.", "check_against_measurements": "In HSE06, eleven vertical levels in amorphous oxides were 0.9 eV from measured absorption, photoemission and detrapping energies (root mean square), which misses our bar of 0.6, though an absorption also has the attraction that these leave out. The error in a change was 1.2 eV, against 2.1 for predicting none. HSE06's thermodynamic levels in two silicate glasses failed against redox potentials in melts: under 80% of pairs were in order, and changes were worse than predicting none. A melt compensates each charge and these cells don't, and the errors follow the defect's charge, by about 1 eV for each unit.", "definitions": "A level is the Fermi level at which two relaxed charges are equal in energy, whatever barrier lies between them. A vertical level keeps the atoms of its first charge, and has no attraction between electron and hole. Each method's edges are its own highest filled and lowest empty levels of the same cell with nothing added. They can be tail states, and they and the film's own traps can lie on the miscoordinated atoms that a fast quench leaves. U is the level at which a charge gains an electron less that at which it loses one. It is given only at sites where every carrier is on or beside the defect, and the spin on the Be changes in both steps with no bond between anions made or broken, so its mean needn't be the difference of the mean levels. A carrier counts as spread if under about half of it lies in a sphere of 15 atoms' volume. So small a cell can't hold a shallow, hydrogen-like state. A state with no unpaired electron is spin-restricted. Each method has its own state of each charge, which is the lowest that it found, except that one with a spread carrier has to be 0.7 eV lower to count, and one with a carrier trapped elsewhere 0.5 eV. Charges that weren't tried can be lower, as the film itself can trap further carriers. A bond is any contact within 0.45 Å of the covalent radii's sum that no third atom bridges at over 80°. Formation energies have the Fermi level at the method's own valence edge, and exchange atoms with hcp Be and hcp Y. They leave out what the glass itself gained, where undoing the defect shows a gain. If the Be held all the change, its formal valence would be the charge plus 3. An atom's spin or share is that in its Voronoi cell.", "charges_tried": ["0", "−1"], "site": "6 of 6", "place_angstrom": [0.73, 8.62, 3.51], "bonds_of_the_Y_that_was_there_in_r2scan": "O at 2.21, O at 2.23, O at 2.25, O at 2.26, O at 2.31, O at 2.32 Å", "the_host_cells_atoms_by_number_of_bonds_in_r2scan": {"O": {"3": 6, "4": 49, "5": 8}, "Y": {"5": 8, "6": 24, "7": 10}}, "structure_before_relaxing_made_from_the_r2scan_host": {"lattice_angstrom": [[11.605, -0.215, 0.183], [-0.215, 11.305, 0.391], [0.176, 0.379, 11.772]], "positions_angstrom": {"O1": [-0.41, 0.93, 12.12], "O2": [6.47, 3.55, 2.12], "O3": [4.42, 1.13, 8.62], "O4": [11.68, 0.71, 3.46], "O5": [8.88, 2.9, -0.3], "O6": [1.23, 11.81, 10.19], "O7": [3.0, 3.74, 3.3], "O8": [2.15, 9.4, 5.01], "O9": [9.16, 2.16, 5.66], "O10": [8.47, 10.74, 4.76], "O11": [7.64, 7.24, 1.96], "O12": [4.98, 7.55, 0.39], "O13": [8.04, 4.28, 8.83], "O14": [4.86, 3.92, 7.53], "O15": [8.66, 6.51, 5.47], "O16": [3.49, 5.86, 12.77], "O17": [0.85, 2.41, 6.83], "O18": [4.83, 4.09, 11.11], "O19": [11.3, 9.47, 8.98], "O20": [5.01, 6.1, 3.46], "O21": [5.11, 1.3, 1.24], "O22": [7.23, 9.46, 10.69], "O23": [4.6, -0.33, 10.94], "O24": [2.34, 4.78, 6.67], "O25": [6.36, 1.34, 4.34], "O26": [8.98, 1.95, 2.37], "O27": [11.36, -3.45, 5.2], "O28": [9.47, 0.13, 8.79], "O29": [1.27, 5.85, 9.19], "O30": [10.18, 9.02, 3.08], "O31": [7.47, 10.83, 1.96], "O32": [4.38, 6.94, 6.11], "O33": [2.37, 1.24, 0.44], "O34": [9.74, 6.92, 9.36], "O35": [5.02, 9.41, 8.68], "O36": [10.98, -0.19, 6.25], "O37": [11.0, 2.53, 9.35], "O38": [3.23, 0.76, 3.18], "O39": [2.44, 7.26, 3.02], "O40": [6.64, 6.77, 8.23], "O41": [6.85, 1.7, 10.5], "O42": [1.17, 6.44, 0.11], "O43": [11.4, 6.46, 3.01], "O44": [8.24, 9.14, 7.31], "O45": [4.02, 2.17, 5.59], "O46": [4.13, 6.34, 9.62], "O47": [10.5, 8.8, 11.59], "O48": [11.62, 3.65, 3.72], "O49": [10.12, 5.8, 12.34], "O50": [1.66, 9.56, 1.69], "O51": [8.98, 4.79, 3.36], "O52": [2.45, 3.23, 9.67], "O53": [2.2, -0.04, 7.03], "O54": [4.93, 9.97, 5.59], "O55": [4.92, 9.47, 2.63], "O56": [7.24, 1.13, 7.72], "O57": [1.97, 8.42, 8.15], "O58": [10.48, 4.89, 6.88], "O59": [6.31, 4.12, 5.04], "O60": [6.84, 8.33, 4.67], "O61": [0.95, 3.95, 12.55], "O62": [1.82, 8.77, -0.97], "O63": [6.85, 6.02, 11.0], "Y64": [6.01, 2.39, 6.48], "Y65": [12.11, 10.28, 11.99], "Y66": [0.63, 9.45, 6.77], "Y67": [9.24, 9.2, 9.6], "Y68": [9.89, -0.1, 2.38], "Y69": [11.25, 1.9, 5.21], "Y70": [2.97, 6.59, 7.81], "Y71": [7.95, 2.93, 3.99], "Y72": [4.27, 2.02, 10.8], "Y73": [4.12, 8.07, 4.18], "Y74": [10.21, 3.65, 1.7], "Y75": [6.04, 11.23, 9.72], "Y76": [6.54, 8.94, 1.12], "Y77": [1.57, 5.32, 2.31], "Y78": [12.02, 4.1, 8.07], "Y79": [7.13, 6.16, 3.88], "Y80": [2.92, 10.37, 9.27], "Y81": [4.12, 4.8, 5.22], "Y82": [8.73, 6.05, 7.61], "Y83": [3.48, 10.9, 1.71], "Y84": [4.79, 2.4, 3.14], "Y85": [0.05, 0.7, 8.11], "Y86": [0.46, 7.74, 9.99], "Y87": [3.21, 11.25, 5.59], "Y88": [3.0, 2.51, 7.56], "Y89": [2.8, 7.74, 0.74], "Y90": [7.24, 1.73, 0.84], "Y91": [6.44, 10.56, 4.01], "Y92": [8.85, 5.36, 10.76], "Y93": [1.61, 2.08, 2.36], "Y94": [0.57, 1.98, -0.86], "Y95": [9.12, 8.68, 5.16], "Y96": [5.59, 5.66, 12.82], "Y97": [9.82, 7.26, 1.63], "Y98": [5.84, 4.81, 9.26], "Y99": [2.65, 5.15, 10.88], "Y100": [10.55, 5.49, 4.78], "Y101": [6.04, 8.44, 6.84], "Y102": [8.75, 2.23, 9.43], "Y103": [8.59, 11.41, 6.92], "Y104": [5.78, 7.83, 10.08], "Be105": [0.73, 8.62, 3.51]}}, "gap_in_hse06_ev": 5.1, "gap_in_r2scan_ev": 4.08, "levels": [{"charges": "0/−1", "above_valence_edge_in_hse06_ev": 1.12, "below_conduction_edge_in_hse06_ev": 3.99, "above_valence_edge_in_r2scan_ev": 0.4, "notes_on_hse06": ["Here a carrier lies mainly on the film's atoms beyond the defect's first neighbours at charge 0, in a trap that the film has anyway or that the defect made."]}], "states_in_hse06": [{"charge": "0", "unpaired_electrons": 1, "carriers": "some trapped elsewhere in the film", "lowest_of_the_charges_tried_at_fermi_levels": "below 1.12 eV", "formation_energy_in_r2scan_ev": 5.83, "bonds_of_the_added_Be": "O at 1.56, O at 1.57, O at 1.58 Å", "atoms_with_most_spin": [{"atom": "O42", "spin": 0.69, "from_the_added_atom_angstrom": 3.9, "bonds": "Y at 2.23, Y at 2.35, Y at 2.36, Y at 2.83 Å"}, {"atom": "O16", "spin": 0.29, "from_the_added_atom_angstrom": 4.2, "bonds": "Y at 2.19, Y at 2.22, Y at 2.22, Y at 2.29 Å"}], "other_minima": [{"uncorrected_energy_over_this_in_hse06_ev": 0.46, "unpaired_electrons": 1}, {"uncorrected_energy_over_this_in_hse06_ev": 1.14, "unpaired_electrons": 1, "carriers": "on or beside the defect"}], "unpaired_electrons_tried_in_either_method": [1], "starts": {"HSE06": 3, "r²SCAN": 9}, "largest_force_ev_per_angstrom": 0.035, "relaxed_positions_of_atoms_that_moved_over_0.15_angstrom": {"O5": [8.78, 2.89, -0.43], "O8": [2.11, 9.45, 4.69], "O16": [3.41, 5.98, 12.72], "O19": [11.23, 9.42, 8.79], "O27": [11.18, -3.56, 5.37], "O30": [9.87, 9.03, 3.03], "O39": [2.44, 7.43, 3.05], "O42": [1.35, 6.34, 0.33], "O43": [11.29, 6.17, 2.86], "O47": [10.64, 8.8, 11.54], "O48": [11.75, 3.68, 3.82], "O50": [1.75, 9.54, 1.87], "Y66": [0.57, 9.44, 6.55], "Y73": [4.26, 8.06, 4.2], "Y74": [10.34, 3.88, 1.9], "Y77": [1.63, 5.41, 2.47], "Y86": [0.39, 7.87, 9.77], "Y89": [2.92, 7.86, 0.77], "Y100": [10.57, 5.65, 4.86], "Be105": [1.79, 8.84, 3.29]}}, {"charge": "−1", "unpaired_electrons": 0, "lowest_of_the_charges_tried_at_fermi_levels": "above 1.12 eV", "formation_energy_in_r2scan_ev": 6.23, "correction_included_in_hse06_ev": 0.28, "bonds_of_the_added_Be": "O at 1.56, O at 1.58, O at 1.58 Å", "unpaired_electrons_tried_in_either_method": [0], "starts": {"HSE06": 1, "r²SCAN": 7}, "largest_force_ev_per_angstrom": 0.032, "relaxed_positions_of_atoms_that_moved_over_0.15_angstrom": {"O8": [2.13, 9.41, 4.67], "O19": [11.28, 9.43, 8.83], "O27": [11.2, -3.58, 5.39], "O30": [9.91, 9.02, 3.05], "O43": [11.31, 6.13, 2.86], "O47": [10.64, 8.87, 11.55], "O48": [11.75, 3.63, 3.81], "O50": [1.76, 9.51, 1.86], "O51": [8.98, 4.73, 3.54], "Y65": [12.23, 10.32, 12.11], "Y66": [0.59, 9.41, 6.6], "Y74": [10.31, 3.87, 1.92], "Y100": [10.59, 5.63, 4.86], "Be105": [1.79, 8.8, 3.27]}}]}